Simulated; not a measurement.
{"formula": "Sc4CoAg3", "space_group": "P4/mmm", "property": "magnetic ground state among collinear orders", "method": {"name": "r²SCAN", "program": "dft", "known_error": "On metals of V to Ni other than oxides and halides in our tests, it told rightly whether a magnet has a net moment or is an antiferromagnet in 82 of 96, made strong magnets' net moments 14% too large on average, and gave moments to 13 of 22 that have no magnetic order. Its competing phases and elements may have used any of our builds. Put on one zero, their energies agreed within 0.13 meV per atom in nine of ten, but about one magnetic run in fifty ended in another state."}, "notes": ["The moments are spins alone, and a site's is that within a sphere whose radius is about 0.4 of its atom's shortest bond.", "A label such as Sc1 counts that element's sites, in the structure's order.", "The polarisation is averaged over about 0.1 eV.", "Moments that are too large can reverse the polarisation's sign, as they do in iron.", "r²SCAN puts the magnetic metals Cr, Fe and Co too low in energy beside many of their compounds, so one that has been made can seem unstable, most of all where that element is among its competing phases.", "In our tests r²SCAN made most magnetic metals' net moments too large, a few by over half. A weak moment can be several times too large, and even a large one may not be real."], "caution": "Some of these results are doubtful; see the notes after them.", "structure": {"cell": {"a": 3.302, "c": 13.83}, "sites": [["Sc", "2g", 0, 0, 0.1086], ["Sc", "2g", 0, 0, 0.3705], ["Co", "1c", 0.5, 0.5, 0], ["Ag", "1d", 0.5, 0.5, 0.5], ["Ag", "2h", 0.5, 0.5, 0.2408]], "relaxed_in": "r²SCAN", "starting_structure": "a calculated one from the Alexandria database"}, "values": {"magnetic_order": "ferromagnetic", "kind_of_order_is_decided_in_this_method": false, "net_moment_μB_per_formula_unit": 0.68, "magnetisation_T": 0.052, "site_moments_μB": {"Sc1": -0.19, "Co": 1.48}, "spin_polarisation_at_fermi_level_percent": 0, "list_of_orders": [{"order": "parallel spins", "energy_meV_per_magnetic_atom": 0}, {"order": "spins opposed in none of the Co–Co pairs at 3.29 Å, none at 4.66 Å and all at 13.89 Å", "energy_meV_per_magnetic_atom": 5.6}, {"order": "spins opposed in 1/4 of the Co–Co pairs at 3.29 Å, half at 4.66 Å and none at 13.89 Å", "energy_meV_per_magnetic_atom": 75}, {"order": "spins opposed in half of the Co–Co pairs at 3.29 Å, all at 4.66 Å and none at 13.89 Å", "energy_meV_per_magnetic_atom": 111}, {"order": "spins opposed in all of the Co–Co pairs at 3.29 Å, none at 4.66 Å and none at 13.89 Å", "energy_meV_per_magnetic_atom": 182}]}, "ground_state": {"method": "r²SCAN", "program": "dft", "energy_above_hull_meV_per_atom": 12}, "notes_on_the_results": {"notes": ["By their coarse meshes of k-points, the list's energies can be several meV off.", "The magnetic order is undecided, since the lowest states are too close to rank with confidence. One of them has opposed spins and no net moment, and the values are for another.", "This is the lowest state found from nine collinear starts. The list's distances and energies, per Co, are from rougher runs with fewer k-points, on the structure relaxed from parallel spins. With the full k-points, and relaxed only where that promised a gain, the best other state lies 3.1 meV per Co higher. The list leaves out further states, from +115 up."]}}